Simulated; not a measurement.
{"formula": "Ba2LaPaS6", "space_group": "P2_1/c", "property": "band gap", "method": {"name": "HSE06, without phonons or spin–orbit coupling, but for the values that name the coupling", "program": "dft", "known_error": "In our three tests on gaps that end in an empty f level, HSE06 without spin–orbit coupling lay 0 to 1.1 eV above the measured optical gap."}, "notes": ["HSE06's band edges were sought on its k-mesh, at points where the ground state's bands lie at or near their edges, and where its own levels pointed to a narrower gap. So a place that symmetry doesn't fix is usually taken from those bands, and is only rough.", "The change that spin–orbit coupling makes to the gap is from HSE06 made self-consistent with it.", "Coordinates of k are in the reciprocal axes of the conventional cell.", "The remaining notes are on the crystal's structure and ground state.", "Few compounds of Pa have been made, so a missing competing phase is likelier than usual."], "structure": {"cell": {"a": 7.258, "b": 7.633, "c": 12.734, "beta": 124.66}, "sites": [["Ba", "4e", 0.2701, 0.0684, 0.7497], ["La", "2a", 0, 0, 0], ["Pa", "2d", 0.5, 0, 0.5], ["S", "4e", 0.159, 0.0305, 0.2602], ["S", "4e", 0.2567, 0.6888, 0.0508], ["S", "4e", 0.3698, 0.2095, 0.0547]], "relaxed_in": "r²SCAN+rVV10", "starting_structure": "a calculated one from the Alexandria database"}, "values": {"band_gap_eV": 3.23, "gap_type": "indirect, but nearly direct", "valence_top_at": "near k = (0, 0.32, 0.22)", "conduction_bottom_at": "zone-boundary point k = (0.5, 0, 0)", "least_direct_gap_eV": 3.24, "least_direct_gap_at": "zone-boundary point k = (0, 0.5, 0.5)", "band_gap_with_spin_orbit_eV": 3.06, "gap_type_with_spin_orbit": "indirect", "least_direct_gap_with_spin_orbit_eV": 3.1}, "ground_state": {"method": "r²SCAN+rVV10", "program": "dft", "energy_above_hull_meV_per_atom": 0, "band_gap_eV": 2.29, "band_gap_with_spin_orbit_eV": 2.11, "magnetic_order": "none"}, "run_times": {"this_property": ["HSE06 single point with band energies (20 atoms, 24 k-points, bands at 7 k-points): 5.6 min on 32 vCPUs (Intel Xeon).", "HSE06 single point with band energies (20 atoms, 8 k-points, bands at 4 k-points): 3.3 min on 16 vCPUs (Intel Xeon).", "HSE06+SOC single point with band energies (20 atoms, 8 k-points, bands at 4 k-points): 24 min on 32 vCPUs (Intel Xeon).", "Together these used 17 vCPU-hours."]}}